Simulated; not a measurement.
{"formula": "Rb3VBr6", "space_group": "P2_1/c", "property": "electric field gradients and quadrupole couplings", "method": {"name": "r²SCAN+U+rVV10 (U = 1 eV on V)", "program": "dft", "known_error": "In our tests on 74 crystals, none a known magnet or with a U, 83 quadrupole couplings lay typically 10% from the measured ones, but small ones can be far off, and in four salts with nearly degenerate d orbitals Fe's Mössbauer splittings were mostly 1.6 to 3 times too large."}, "notes": ["The gradients are for atoms at rest. Vzz is the tensor's principal value of largest size. A coupling is the size of eQVzz/h, for the isotope's tabulated quadrupole moment Q (Stone, IAEA, INDC(NDS)-0833, 2021). A site's number counts its element's sites in the structure's order.", "The gradients are those of the magnetic state, whose order, uneven filling of the orbitals or slight distortion can give a site a gradient or an asymmetry that the structure's symmetry forbids. Where it makes a site's atoms differ, the largest is given. An NQR line leaves out the hyperfine field of that order, which would split it.", "The remaining notes are on the crystal's structure and ground state.", "In our tests on five chlorides and bromides, the gap in r²SCAN with a U was up to 1.5 eV too narrow.", "r²SCAN+U+rVV10 can choose the wrong magnetic order, or give one to a crystal that really has none."], "caution": "The crystal's structure or ground state is in some doubt; see the notes after the results.", "values": {"sites": {"Rb1": {"Vzz_1e21_V_per_m2": 1.34, "asymmetry": 0.23, "isotope": "87Rb", "quadrupole_coupling_size_MHz": 4.31, "highest_NQR_line_MHz": 2.17}, "Rb2": {"Vzz_1e21_V_per_m2": -2.08, "asymmetry": 0.5, "isotope": "87Rb", "quadrupole_coupling_size_MHz": 6.72, "highest_NQR_line_MHz": 3.5}, "V": {"Vzz_1e21_V_per_m2": 7.15, "asymmetry": 0.14, "isotope": "51V", "quadrupole_coupling_size_MHz": 8.99, "highest_NQR_line_MHz": 1.92}, "Br1": {"Vzz_1e21_V_per_m2": 20.3, "asymmetry": 0.18, "Vzz_axis": "towards a neighbouring V", "isotope": "79Br", "quadrupole_coupling_size_MHz": 151, "highest_NQR_line_MHz": 76.0}, "Br2": {"Vzz_1e21_V_per_m2": 19.9, "asymmetry": 0.14, "Vzz_axis": "towards a neighbouring V", "isotope": "79Br", "quadrupole_coupling_size_MHz": 148, "highest_NQR_line_MHz": 74.4}, "Br3": {"Vzz_1e21_V_per_m2": 20.7, "asymmetry": 0.05, "Vzz_axis": "towards a neighbouring V", "isotope": "79Br", "quadrupole_coupling_size_MHz": 154, "highest_NQR_line_MHz": 77.1}}}, "structure": {"cell": {"a": 7.618, "b": 8.258, "c": 13.577, "beta": 124.88}, "sites": [["Rb", "2a", 0, 0, 0], ["Rb", "4e", 0.2858, 0.081, 0.7538], ["V", "2d", 0.5, 0, 0.5], ["Br", "4e", 0.18, 0.0298, 0.2824], ["Br", "4e", 0.2656, 0.6597, 0.0458], ["Br", "4e", 0.3981, 0.233, 0.0529]], "relaxed_in": "r²SCAN+U+rVV10 (U = 1 eV on V)", "starting_structure": "a calculated one from the Alexandria database"}, "ground_state": {"method": "r²SCAN+U+rVV10", "program": "dft", "energy_above_hull_meV_per_atom": 29, "magnetic_order": "ferromagnetic", "kind_of_order_is_decided_in_this_method": false}, "notes_on_the_results": {"notes": ["By Löwdin's projections, Br1's p orbital along the axis of Vzz holds 1.74 electrons, and the two across it 1.93 each on average; Br2's p orbital along the axis of Vzz holds 1.75 electrons, and the two across it 1.93 each on average; Br3's p orbital along the axis of Vzz holds 1.75 electrons, and the two across it 1.93 each on average. These counts move charge from anions to cations, so they compare only between sites with like neighbours, and to about 0.03 electron. In our tests an imbalance of under 0.2 electron followed the gradient poorly.", "The remaining notes are on the crystal's structure and ground state.", "Another structure of this formula, one built by analogy with a form of Rb₃CrBr₆, in space group R-3c, lies 16 meV per atom below the crystal.", "The magnetic order is undecided, since the lowest states are too close to rank with confidence. The spins lie 7.6 Å or more apart and hardly couple, so they would be paramagnetic at all but the lowest temperatures.", "The electrons with a U may settle in several states, and this is the lowest that a search found in this cell."]}, "run_times": {"this_property": ["r²SCAN+U+rVV10 single point with electric field gradients (20 atoms, 72 k-points, spin-polarised): 71 s on 16 vCPUs (Intel Xeon).", "r²SCAN+U+rVV10 single point (20 atoms, 72 k-points, spin-polarised): 57 s on 16 vCPUs (AMD EPYC).", "Together these used 34 vCPU-minutes."]}}